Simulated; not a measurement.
{"formula": "Sc2TiTaN4", "space_group": "P2/m", "property": "relaxed structure and formation energy", "method": {"name": "r²SCAN", "program": "dft", "known_error": "On compounds other than oxides and halides in our tests, it missed measured formation enthalpies by 0.06 eV per atom and volumes by 1.6% on average. Its competing phases and elements may have used any of our builds. Put on one zero, their energies agreed within 0.13 meV per atom in nine of ten, but about one magnetic run in fifty ended in another state."}, "notes": ["A learned potential took the relaxation's first steps, and DFT finished it. No distortion of lower symmetry was looked for, except any that an order of spins or orbitals brings, so the crystal may be unstable against one.", "The values with spin–orbit coupling rest on a further run, with no atom moved. All the others leave it out.", "The hull is built from a list of measured and predicted phases of these elements, in the same method. Most of those were relaxed by a learned potential and then loosely by DFT, which in a few left the potential's cell as it was.", "In our tests the cohesive energies of 22 transition metals missed by 0.4 eV per atom on average, and a compound carries its elements' errors in proportion.", "The states at the Fermi level are averaged over about 0.1 eV.", "A label such as Sc1 counts that element's sites, in the structure's order.", "The formation energy is relative to hcp Sc (ferromagnetic in r²SCAN, unlike the real metal; the moments lower that metal by about 40 meV per Sc atom), ω-Ti (lower in r²SCAN than its usual form), bcc Ta and N₂ molecules.", "Our list of phases has no other structure of this formula, so none was compared."], "structure": {"cell": {"a": 5.355, "b": 3.095, "c": 5.409, "beta": 109.21}, "sites": [["Sc", "1a", 0, 0, 0], ["Sc", "1e", 0.5, 0.5, 0], ["Ti", "1f", 0, 0.5, 0.5], ["Ta", "1g", 0.5, 0, 0.5], ["N", "2m", 0.2461, 0, 0.7384], ["N", "2n", 0.2522, 0.5, 0.2591]], "relaxed_in": "r²SCAN", "before_relaxation": {"source": "a calculated one from the Alexandria database", "space_group": "P2/m", "cell": {"a": 5.383, "b": 3.106, "c": 5.439, "beta": 109.2}, "sites": [["Sc", "1a", 0, 0, 0], ["Sc", "1e", 0.5, 0.5, 0], ["Ti", "1f", 0, 0.5, 0.5], ["Ta", "1g", 0.5, 0, 0.5], ["N", "2m", 0.2457, 0, 0.739], ["N", "2n", 0.2524, 0.5, 0.2588]]}}, "values": {"formation_energy_eV_per_atom": -1.907, "energy_above_hull_meV_per_atom": 60, "cohesive_energy_eV_per_atom": 6.89, "band_gap_eV": 0.0, "states_at_fermi_level_per_eV_per_atom": 0.34, "unenhanced_sommerfeld_coefficient_mJ_per_K2_per_mol_of_atoms": 0.81, "density_g_per_cm3": 7.35, "volume_Å3_per_atom": 10.58, "magnetic_order": "none", "formation_energy_with_spin_orbit_eV_per_atom": -1.905, "band_gap_with_spin_orbit_eV": 0.0, "states_at_fermi_level_with_spin_orbit_per_eV_per_atom": 0.34, "dimensions_of_bonding": 3, "is_polar": false, "nearest_neighbours_Å": {"Ta–N": 2.16, "Ti–N": 2.16, "Sc–N": 2.22}, "neighbours": {"Sc1": "6 N (4 at 2.22 and 2 at 2.23 Å), 6 Sc at 3.09 Å, 4 Ti at 3.12 Å and 2 Ta at 3.12 Å [ScN₆ octahedron]", "Sc2": "6 N (2 at 2.22 and 4 at 2.23 Å), 6 Sc at 3.09 Å, 4 Ta at 3.12 Å and 2 Ti at 3.12 Å [ScN₆ octahedron]", "Ti": "6 N at 2.16 Å, 4 Ta at 3.09 Å, 2 Ti at 3.09 Å and 6 Sc at 3.12 Å [TiN₆ octahedron]", "Ta": "6 N (2 at 2.16 and 4 at 2.17 Å), 4 Ti at 3.09 Å, 2 Ta at 3.09 Å and 6 Sc at 3.12 Å [TaN₆ octahedron]", "N1": "1 Ta at 2.16 Å, 2 Ti at 2.16 Å and 3 Sc at 2.23 Å", "N2": "1 Ti at 2.16 Å, 2 Ta at 2.17 Å and 3 Sc at 2.22 Å"}, "lowest_mixture_of_other_formulas": [{"formula": "ScTaN2", "space_group": "P6_3/mmc", "share_of_atoms": 0.438, "formation_energy_eV_per_atom": -1.867, "structure_is_from": "the Materials Project"}, {"formula": "Sc9TaN10", "space_group": "P-1", "share_of_atoms": 0.312, "formation_energy_eV_per_atom": -2.13, "structure_is_from": "our own calculations"}, {"formula": "TiN", "space_group": "Fm-3m", "share_of_atoms": 0.25, "formation_energy_eV_per_atom": -1.943, "structure_is_from": "the Materials Project"}], "energy_above_that_mixture_meV_per_atom": 60}, "notes_on_the_results": {"notes": ["Through its 6 N, Sc1 shares edges with 6 Sc, 4 Ti and 2 Ta, and corners with 6 Ta. Through its 6 N, Sc2 shares edges with 6 Sc, 2 Ti and 4 Ta, and corners with 6 Ti. Through its 6 N, Ti shares edges with 6 Sc, 2 Ti and 4 Ta, and corners with 6 Sc. Through its 6 N, Ta shares edges with 6 Sc, 4 Ti and 2 Ta, and corners with 6 Sc.", "No lower state came from starting with parallel or opposed spins."]}, "run_times": {"relaxation_and_ground_state": ["The learned potential PET-MAD, first guess at the structure, which DFT may not use (8 atoms): 18 s on 4 vCPUs (Intel Xeon).", "r²SCAN single point, 7 runs (8 atoms): from 10 s (384 k-points, light settings) to 18 s (384 k-points, spin-polarised, light settings) on 4 vCPUs (AMD EPYC), summing to 96 s.", "r²SCAN single point, 6 runs: from 7 s to 11 s (both of those: 16 atoms, 192 k-points, spin-polarised, light settings) on 16 vCPUs (AMD EPYC), summing to 57 s.", "r²SCAN relaxation, 2 runs (8 atoms): 8 s (420 k-points, 5 steps) and 15 s (1,008 k-points, 4 steps) on 16 vCPUs (AMD EPYC).", "r²SCAN single point with band energies (8 atoms, 540 k-points, bands at 690 k-points): 12 s on 16 vCPUs (AMD EPYC).", "r²SCAN single point with density of states (8 atoms, 250 k-points, 2,000-point k-mesh for the density of states): 9 s on 16 vCPUs (AMD EPYC).", "r²SCAN+SOC single point with density of states (8 atoms, 250 k-points, 2,000-point k-mesh for the density of states): 30 s on 16 vCPUs (AMD EPYC).", "Together these used 43 vCPU-minutes."]}}